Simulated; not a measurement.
{"formula": "HfPd6Ga", "space_group": "P4/mmm", "property": "electric field gradients and quadrupole couplings", "method": {"name": "r²SCAN", "program": "our DFT code", "known_error": "In our tests on 74 crystals, 83 quadrupole couplings of various elements lay typically 10% from the measured ones, and within 25% four times in five, though small ones can be far off."}, "notes": ["The gradients are for atoms at rest. Vzz is the tensor's principal value of largest size. A coupling is the size of eQVzz/h, for the isotope's tabulated quadrupole moment Q (Stone, IAEA, INDC(NDS)-0833, 2021). A site's number counts its element's sites in the structure's order.", "Spin–orbit coupling is left out, which can move the gradients at and beside Hf. In our tests it moved some heavy elements' by next to nothing, and Bi's in Bi₂Se₃ by over half."], "caution": "Some of these results are doubtful; see the notes after them.", "values": {"sites": {"Hf": {"Vzz_1e21_V_per_m2": -6.74, "asymmetry": 0.0, "isotope": "177Hf", "quadrupole_coupling_size_MHz": 549, "highest_NQR_line_MHz": 118}, "Pd1": {"Vzz_1e21_V_per_m2": -9.05, "asymmetry": 0.8, "isotope": "105Pd", "quadrupole_coupling_size_MHz": 145, "highest_NQR_line_MHz": 39.5}, "Pd2": {"Vzz_1e21_V_per_m2": -9.11, "asymmetry": 0.0, "isotope": "105Pd", "quadrupole_coupling_size_MHz": 145, "highest_NQR_line_MHz": 43.6}, "Ga": {"Vzz_1e21_V_per_m2": 0.76, "asymmetry": 0.0, "Vzz_axis": "along c", "isotope": "69Ga", "quadrupole_coupling_size_MHz": 3.16, "highest_NQR_line_MHz": 1.58}}}, "structure": {"cell": {"a": 5.588, "c": 3.912}, "sites": [["Hf", "1a", 0, 0, 0], ["Pd", "2f", 0, 0.5, 0], ["Pd", "4k", 0.2516, 0.2516, 0.5], ["Ga", "1c", 0.5, 0.5, 0]], "relaxed_in": "r²SCAN", "starting_structure": "a calculated one from the Alexandria database"}, "ground_state": {"method": "r²SCAN", "program": "our DFT code", "energy_above_hull_meV_per_atom": 17, "magnetic_order": "none"}, "notes_on_the_results": {"notes": ["By Löwdin's projections, Ga's p orbital along the axis of Vzz holds 0.66 electrons, and the two across it 0.71 each on average. These counts move charge from anions to cations, so they compare only between sites with like neighbours, and to about 0.03 electron. In our tests an imbalance of under 0.2 electron followed the gradient poorly.", "The gradient at Pd1 and Pd2 is what is left of large parts that cancel. In our repeats of gradients over 0.3 × 10²¹ V/m² that passed our other checks, our DFT code's and VASP's sizes differed by over a quarter at 3 of 36 sites of Pd and 12 of 55 of Pt.", "At Hf, Pd1 and Pd2, a coarser mesh of k-points may change the gradient by up to a quarter, or by 0.04 × 10²¹ V/m² where it is small.", "Where the asymmetry is near 1, Vzz's sign and axis say little.", "The remaining notes are on the crystal's structure and ground state.", "Another structure of this formula, one built by analogy with a form of HfPt₆Ga, in space group P4/mmm too but with its atoms arranged differently, lies 16 meV per atom below the crystal."]}, "run_times": {"this_property": ["Our DFT code, r²SCAN single point with electric field gradients (8 atoms, 3,328 k-points): 22 s on 16 vCPUs (AMD EPYC).", "Our DFT code, r²SCAN single point with electric field gradients (8 atoms, 1,408 k-points): 52 s on 4 vCPUs (AMD EPYC).", "Our DFT code, r²SCAN single point (8 atoms, 700 k-points): 35 s on 4 vCPUs (AMD EPYC).", "Together these used 12 vCPU-minutes."]}}